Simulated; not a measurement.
{"formula": "Sr2In2O5", "space_group": "C2/m", "property": "point defect", "of": {"defect": "F on O's site", "site": ["O", "2a", 0, 0, 0]}, "method": {"name": "HSE06 supercell at one k-point, with the atoms held where r²SCAN left them after a search in PBEsol, and corrected for its size", "program": "VASP 6.6.1, with our DFT code for the band gap and the permittivities, and pydefect 0.10.1 for the correction"}, "notes": ["Charges from +1 to −1 were calculated, in a supercell of 72 atoms whose images lie 10.6 Å apart. There, at one mean-value k-point, away from Γ, VASP relaxed twelve defect structures with PBEsol, and then, with r²SCAN, the best at each charge that the defect held. A relaxation stops, often at its first step in the second functional, once it is predicted to gain under 4 meV more in the first or 8 meV in the second, and that gain is counted. One that runs out of steps may have up to 50 meV left. The size correction (after Kumagai and Oba) uses a static permittivity of 10.8 to 18.6 by axis. Of three sites it is on the one that is lowest at a charge of +1, by 0.45 and 0.65 eV in PBEsol. Its other charges were started only there, and on another site its levels may differ.", "Only the nearest neighbours are listed, so longer bonds may be left out.", "The remaining notes are on the crystal's structure and ground state.", "The gap of an oxide of Zn, Cd, In or tetravalent Sn in r²SCAN is often half the real one."], "caution": "Some of these results are doubtful; see the notes after them.", "structure": {"cell": {"a": 11.621, "b": 4.124, "c": 6.694, "beta": 123.84}, "sites": [["Sr", "4i", 0.3756, 0, 0.7252], ["In", "4i", 0.1117, 0, 0.8079], ["O", "2a", 0, 0, 0], ["O", "4i", 0.122, 0, 0.4998], ["O", "4i", 0.3497, 0, 0.0836]], "relaxed_in": "r²SCAN", "starting_structure": "a calculated one from the Alexandria database"}, "values": {"host_band_gap_eV": 3.03, "stable_charges": [1, 0], "transition_levels": [{"charges": "+1/0", "above_valence_band_eV": 3.01, "below_conduction_band_eV": 0.02, "kind": "shallow donor"}]}, "ground_state": {"method": "r²SCAN", "program": "our DFT code", "energy_above_hull_meV_per_atom": 87, "magnetic_order": "none"}, "notes_on_the_results": {"notes": ["VASP then ran HSE06 on two of the defect's structures and on the perfect cell, with the atoms held. Those are the states that were stable in r²SCAN or might become so, and the hybrid hasn't tested any other charge. The valence-band top is the perfect cell's highest level, moved by r²SCAN's step from its k-point to the true top, and the gap of 3.0 eV is HSE06's by our DFT code.", "As the Fermi level rises through the gap, the defect's charge goes from +1 to 0. (+1/0) is shallow: no deeper state of its electron was found, and a hydrogen-like model with a calculated band mass of 0.3 free-electron masses binds it by roughly 0.022 eV. No negative state was found to be stable in the gap.", "Counting from the valence-band top, the study from r²SCAN's energies, in the same gap, has (+1/0) shallow, about 0.022 eV from the conduction-band bottom by a hydrogen-like model.", "At a charge of +1, it has 2 In at 2.42 Å, 4 Sr at 2.67 Å and 6 O at 2.75 to 2.87 Å, where O had 2 In at 2.28 Å, 4 Sr at 2.60 Å and 6 O at 2.81 to 2.95 Å.", "In HSE06 some of the charge is in a band at a charge of 0, so that state is left out.", "At a charge of −1 the extra electrons spread widely from each of the search's usual starting structures that settled in PBEsol, whose conduction band lies too low. So four distorted starting structures were relaxed again at a k-point where that band lies 0.81 eV higher. None gave a settled structure with those electrons localised in the gap. A DX centre isn't ruled out.", "These further numbers aren't settled. A state at a charge of 0 isn't counted, since some of the charge is in a band. If it is counted, then by HSE06's own states, at +1 and 0, (+1/0) lies 0.42 eV inside the conduction band. The energy of so spread an electron depends on the cell. At its one k-point, the perfect crystal's lowest empty level lies 0.76 eV above the conduction-band bottom, and the electron gains up to 0.12 eV by exchange with itself.", "A shallow level's depth isn't the hybrid's own, since the model takes its mass and permittivity from the study in r²SCAN. HSE06 often makes so wide a gap too narrow, by a few tenths of an eV or, in the widest, by over 2 eV, so levels may lie further from one edge or both than is given, and one just inside the true gap may be missed.", "The remaining notes are on the crystal's structure and ground state.", "Another structure of this formula, a measured one (COD 2002271) in space group Ima2, lies 41 meV per atom below the crystal."], "on_the_method": {"known_error": "Twenty donors' levels were 0.13 eV from measured ones on average, but the eight deeper than 0.1 eV were 0.3 off and the worst 1.2."}}, "run_times": {"this_property": ["Our DFT code, r²SCAN single point (9 atoms, 72 k-points): 4 s on 4 vCPUs (AMD EPYC).", "Our DFT code, HSE06 single point with band energies (9 atoms, 72 k-points, bands at 3 k-points): 80 s on 16 vCPUs (Intel Xeon).", "Our DFT code, r²SCAN single point with band energies (9 atoms, 135 k-points, bands at 4 k-points): 4 s on 4 vCPUs (AMD EPYC).", "Our DFT code, r²SCAN DFPT Γ-point phonons, permittivity and Born charges with their ground state (9 atoms, 120 k-points, further k-points of its own for the field's response): 32 s on 16 vCPUs (AMD EPYC).", "pydefect, finite-size charge corrections, 13 runs: 2 to 3 s each on 4 vCPUs (AMD EPYC), summing to 30 s.", "Its runs, timed or not, include those on the perfect crystal, and the semilocal search for the defect's structures."]}}